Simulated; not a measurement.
{"formula": "Hf2Pd2GaSb", "space_group": "I-42d", "property": "elastic stiffness", "method": {"name": "r²SCAN, from the stresses under strains of about 1% with the atoms relaxed, at 0 K", "program": "our DFT code", "known_error": "In our tests of r²SCAN on semiconductors and insulators without moments, the bulk modulus was typically 6% from the measured one (167 crystals), and the shear modulus 4%, mostly too high (57)."}, "notes": ["The constants are the independent ones, in Voigt's notation, with x along a and y in the plane of a and b.", "The first three moduli are a polycrystal's, as Hill's means of Reuss's and Voigt's bounds, and they give the sound speeds and the Debye temperature. The hydrostatic bulk modulus is a single crystal's, in the limit of zero pressure. The minimum conductivity is Cahill's estimate of what vibrations alone would carry in the same solid fully disordered, at high temperature, and isn't the crystal's.", "An elastically stable crystal can still have unstable vibrations.", "The values leave out spin–orbit coupling.", "The remaining notes are on the crystal's structure and ground state.", "In an intermetallic compound, boride, carbide or silicide of a transition metal, the gap in r²SCAN can be too wide as well as too narrow."], "values": {"bulk_modulus_GPa": 137, "shear_modulus_GPa": 60.0, "young_modulus_GPa": 157, "poisson_ratio": 0.31, "elastically_stable": true, "elastic_constants_GPa": {"C11": 196, "C12": 108, "C13": 107, "C33": 194, "C44": 73.8, "C66": 73.7}, "density_g_per_cm3": 10.5, "hydrostatic_bulk_modulus_GPa": 137, "bulk_modulus_bounds_GPa": [137, 137], "shear_modulus_bounds_GPa": [58.1, 61.8], "universal_anisotropy_index": 0.32, "bulk_over_shear_modulus": 2.28, "young_moduli_along_x_y_z_GPa": [119, 119, 119], "linear_compressibilities_along_x_y_z_per_TPa": [2.41, 2.41, 2.51], "longitudinal_sound_speed_km_per_s": 4.55, "transverse_sound_speed_km_per_s": 2.39, "mean_sound_speed_km_per_s": 2.68, "debye_temperature_K": 293, "minimum_lattice_thermal_conductivity_W_per_m_K": 0.7}, "structure": {"cell": {"a": 6.235, "c": 12.431}, "sites": [["Hf", "8c", 0, 0, 0.2435], ["Pd", "8d", 0.2469, 0.25, 0.125], ["Ga", "4a", 0, 0, 0], ["Sb", "4b", 0, 0, 0.5]], "relaxed_in": "r²SCAN", "starting_structure": "a calculated one from the Open Quantum Materials Database"}, "ground_state": {"method": "r²SCAN", "program": "our DFT code", "energy_above_hull_meV_per_atom": 0, "magnetic_order": "none"}, "repeats": [{"of": "small strains", "report": ["VASP relaxed and strained the crystal again, in r²SCAN.", "Elastic constants in GPa (atoms relaxed under strains of about 1%, x along a and y in the plane of a and b): C₁₁ = 196, C₁₂ = 108, C₁₃ = 99.2, C₃₃ = 184, C₄₄ = 74.7, C₆₆ = 74.1.", "A polycrystal, by Hill's mean: bulk modulus 132 GPa, shear modulus 60.9 GPa, Young's modulus 158 GPa, Poisson's ratio 0.30."], "run_times": {"this_calculation": ["The learned potential PET-OMat, finite-difference Hessian to precondition DFT's relaxation, 5 runs (12 atoms): 9 to 10 s each on 4 vCPUs (AMD EPYC), summing to 47 s."]}}], "run_times": {"this_property": ["Our DFT code, r²SCAN relaxation in a fixed cell for the elastic constants, 4 runs (12 atoms, 245 k-points, 4 steps): 32 to 67 s each on 16 vCPUs (AMD EPYC), summing to 2.9 min."]}}